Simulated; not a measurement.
{"formula": "YNi4Sn2", "space_group": "I4/mcm", "property": "Mössbauer parameters", "of": {"nucleus": "119Sn"}, "method": {"name": "r²SCAN", "program": "dft", "known_error": "In our tests its isomer shifts missed 27 measured ones by 0.12 mm/s on average, and its splittings were typically a quarter off, and too large for tin(II)."}, "notes": ["The parameters are for atoms at rest. Velocities are for the γ ray of 23.87 keV. The splitting has the sign of eQVzz, for the excited level's tabulated quadrupole moment Q of −132 mb (Stone, IAEA, INDC(NDS)-0833, 2021).", "The isomer shift is against CaSnO₃ or SnO₂, from the density at the nucleus by a straight line that is fitted to the measured shifts of 27 sites. How well it ranks similar crystals hasn't been tested.", "Spin–orbit coupling is left out, which can move the gradients at and beside Sn. In our tests it moved some heavy elements' by next to nothing, and Bi's in Bi₂Se₃ by over half."], "values": {"sites": {"Sn": {"isomer_shift_mm_per_s": 1.41, "quadrupole_splitting_mm_per_s": -0.87, "Vzz_1e21_V_per_m2": 10.4, "asymmetry": 0.31, "Vzz_axis": "at right angles to c"}}}, "structure": {"cell": {"a": 7.522, "c": 7.923}, "sites": [["Y", "4a", 0, 0, 0.25], ["Ni", "16l", 0.1387, 0.6387, 0.1661], ["Sn", "8h", 0.3401, 0.8401, 0]], "relaxed_in": "r²SCAN", "starting_structure": "a guess, made by putting other elements into another crystal's structure, and relaxing or resizing it with learned potentials"}, "ground_state": {"method": "r²SCAN", "program": "dft", "energy_above_hull_meV_per_atom": 5, "magnetic_order": "none"}, "notes_on_the_results": {"notes": ["By Löwdin's projections, Sn's valence shell holds 1.39 s and 3.19 p electrons, of which the p orbital along the axis of Vzz holds 1.04 electrons, and the two across it 1.08 each on average. These counts move charge from anions to cations, so they compare only between sites with like neighbours, and to about 0.03 electron. In our tests an imbalance of under 0.2 electron followed the gradient poorly. In a few test crystals an s electron was worth about +3.6 mm/s of shift, and a p electron −0.4."]}, "run_times": {"this_property": ["r²SCAN single point with electric field gradients (14 atoms, 864 k-points): 16 s on 16 vCPUs (AMD EPYC).", "r²SCAN single point with electric field gradients (14 atoms, 8×8×8 k-mesh): 33 s on 4 vCPUs (AMD EPYC).", "r²SCAN single point (14 atoms, 8×8×8 k-mesh): 57 s on 4 vCPUs (AMD EPYC).", "Together these used 10 vCPU-minutes."]}}